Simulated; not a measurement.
{"formula": "C10H14O2", "space_group": "P2_1", "property": "relaxed structure and formation energy", "method": {"name": "r²SCAN+rVV10", "program": "dft", "known_error": "On molecular and organic crystals with hydrogen in our tests, none with a Hubbard U, it put 14 formation energies 0.1 eV per atom below their measured enthalpies, and made volumes 5% too small, on average. Its competing phases and elements may have used any of our builds. Put on one zero, their energies agreed within 0.13 meV per atom in nine of ten, but about one magnetic run in fifty ended in another state."}, "notes": ["The hull is built from a list of measured and predicted phases of these elements, in the same method. Most of those were relaxed by a learned potential and then loosely by DFT, which in a few left the potential's cell as it was.", "The formation energy leaves out zero-point energy, which matters with so much hydrogen.", "The cohesive energy is relative to free atoms, and not to free molecules.", "An organic compound can lie far above the hull and still keep, since its bonds change only over high barriers.", "The groups are judged by their atoms' distances, and leave out bonds to metals.", "A label such as C1 counts that element's sites, in the structure's order.", "The formation energy is relative to graphite, H₂ molecules and O₂ molecules.", "Our list of phases has no other structure of this formula, so none was compared.", "In a crystal of molecules, the gap in r²SCAN+rVV10 was typically 35 to 45% narrower than by G₀W₀ in our tests."], "structure": {"cell": {"a": 7.006, "b": 6.296, "c": 9.92, "beta": 92.01}, "sites": [["C", "2a", 0.1879, 0, 0.3668], ["C", "2a", 0.1916, 0.2293, 0.4128], ["C", "2a", 0.1965, 0.7497, 0.1679], ["C", "2a", 0.2026, 0.9795, 0.2149], ["C", "2a", 0.2216, 0.8778, 0.9254], ["C", "2a", 0.2306, 0.7147, 0.0205], ["C", "2a", 0.2544, 0.8399, 0.7898], ["C", "2a", 0.2744, 0.5106, 0.9752], ["C", "2a", 0.2948, 0.6349, 0.7468], ["C", "2a", 0.3053, 0.4696, 0.8405], ["H", "2a", 0.0701, 0.3169, 0.3688], ["H", "2a", 0.0575, 0.6814, 0.1924], ["H", "2a", 0.0562, 0.9239, 0.3979], ["H", "2a", 0.085, 0.0702, 0.1675], ["H", "2a", 0.1879, 0.2397, 0.5223], ["H", "2a", 0.189, 0.0383, 0.9568], ["H", "2a", 0.2484, 0.9686, 0.7168], ["H", "2a", 0.2864, 0.3817, 0.0478], ["H", "2a", 0.3024, 0.6579, 0.2272], ["H", "2a", 0.3219, 0.3082, 0.3813], ["H", "2a", 0.3217, 0.7141, 0.5553], ["H", "2a", 0.3357, 0.0546, 0.1847], ["H", "2a", 0.3421, 0.3113, 0.8068], ["H", "2a", 0.4612, 0.9515, 0.4188], ["O", "2a", 0.3266, 0.5872, 0.6158], ["O", "2a", 0.3388, 0.883, 0.4362]], "relaxed_in": "r²SCAN+rVV10", "before_relaxation": {"source": "a measured one from the Crystallography Open Database", "space_group": "P2_1", "cell": {"a": 7.234, "b": 6.381, "c": 9.942, "beta": 92.22}, "sites": [["C", "2a", 0.1866, 0, 0.3664], ["C", "2a", 0.1875, 0.2276, 0.4104], ["C", "2a", 0.1957, 0.7497, 0.1683], ["C", "2a", 0.2013, 0.9778, 0.2145], ["C", "2a", 0.2223, 0.8757, 0.9253], ["C", "2a", 0.2316, 0.7149, 0.0205], ["C", "2a", 0.2574, 0.8376, 0.7901], ["C", "2a", 0.2763, 0.5143, 0.9766], ["C", "2a", 0.2991, 0.6361, 0.7488], ["C", "2a", 0.3088, 0.4733, 0.8423], ["H", "2a", 0.075, 0.304, 0.373], ["H", "2a", 0.076, 0.685, 0.1896], ["H", "2a", 0.078, 0.932, 0.3913], ["H", "2a", 0.103, 0.05, 0.1728], ["H", "2a", 0.183, 0.24, 0.511], ["H", "2a", 0.192, 0.012, 0.9534], ["H", "2a", 0.245, 0.95, 0.7254], ["H", "2a", 0.281, 0.406, 0.0411], ["H", "2a", 0.293, 0.672, 0.22], ["H", "2a", 0.304, 0.298, 0.3792], ["H", "2a", 0.319, 0.7, 0.562], ["H", "2a", 0.322, 0.043, 0.1865], ["H", "2a", 0.339, 0.333, 0.8145], ["H", "2a", 0.444, 0.949, 0.42], ["O", "2a", 0.3342, 0.5879, 0.6176], ["O", "2a", 0.3346, 0.888, 0.4372]]}}, "values": {"formation_energy_eV_per_atom": -0.25, "energy_above_hull_meV_per_atom": 120, "cohesive_energy_eV_per_atom": 4.69, "band_gap_eV": 4.06, "gap_is_direct": true, "least_direct_gap_eV": 4.06, "density_g_per_cm3": 1.26, "volume_Å3_per_atom": 8.41, "magnetic_order": "none", "covalent_groups_of_non_metals_per_formula_unit": {"C10H14O2": 1}, "dimensions_of_bonding": 0, "is_polar": true, "nearest_neighbours_Å": {"H–O": 0.98, "C–H": 1.08, "C–O": 1.36, "C–C": 1.39}, "neighbours": {"C1": "1 H at 1.09 Å, 1 O at 1.44 Å and 2 C at 1.51 and 1.52 Å", "C2": "3 H at 1.09 Å and 1 C at 1.51 Å", "C3 and C4": "2 H at 1.09 to 1.10 Å (105 to 107° apart) and 2 C at 1.51 to 1.52 Å (C–C–C 112 to 116°)", "C5, C7, C8 and C10": "1 H at 1.08 to 1.09 Å and 2 C at 1.39 to 1.40 Å (C–C–C 120 to 122°)", "C6": "3 C (1 at 1.39, 1 at 1.40 and 1 at 1.51 Å)", "C9": "1 O at 1.36 Å and 2 C at 1.39 and 1.40 Å", "H1, H2, H3, H4, H5, H6, H7, H8, H9, H10, H12 and H13": "1 C at 1.08 to 1.10 Å", "H11": "1 O at 1.00 Å, facing 1 O at 1.60 Å (O–H···O 167°)", "H14": "1 O at 0.98 Å, facing 1 O at 1.76 Å (O–H···O 177°)", "O1 and O2": "1 H at 0.98 to 1.00 Å and 1 C at 1.36 to 1.44 Å"}, "lowest_mixture_of_other_formulas": [{"formula": "CH4", "space_group": "I-43m", "share_of_atoms": 0.481, "formation_energy_eV_per_atom": -0.258, "structure_is_from": "the Materials Project"}, {"formula": "C", "share_of_atoms": 0.288}, {"formula": "H2O", "space_group": "R-3", "share_of_atoms": 0.231, "formation_energy_eV_per_atom": -1.067, "structure_is_from": "the Materials Project"}], "energy_above_that_mixture_meV_per_atom": 120}, "measured": ["Measured at 100 K: a = 7.234 Å, b = 6.381 Å, c = 9.942 Å and β = 92.22° (Yousuf et al., Acta Crystallographica E, 2011; COD 2229755). The relaxed volume is 4.6% smaller. In the measured cell, the relaxed fractional coordinates put every atom but H within 0.06 Å of its measured place, and every H within 0.20 Å. A measured place of H is often rough, above all where it was found with X-rays, which hardly see H and put it too near the atom that it is bonded to."], "notes_on_the_results": {"notes": ["DFT reaches this structure both by itself and after a learned potential has taken the relaxation's first steps. No distortion of lower symmetry was looked for, except any that an order of spins or orbitals brings, so the crystal may be unstable against one.", "The strongest bonds, judged by their lengths, form separate C₁₀H₁₄O₂ groups, and the shortest contact between those is H–O at 1.60 Å. Between atoms other than H it is O–O at 2.58 Å.", "No moments survive from a start with parallel spins.", "The band gap is direct, at the zone-boundary point k = (0.5, 0, 0). Here k is in the reciprocal axes of the conventional cell."]}, "run_times": {"relaxation_and_ground_state": ["The learned potential PET-MAD, first guess at the structure, which DFT may not use (52 atoms): 66 s on 4 vCPUs (AMD EPYC).", "r²SCAN+rVV10 single point, 2 runs (52 atoms, 24 k-points, spin-polarised): 15 to 17 s each on 16 vCPUs (AMD EPYC).", "r²SCAN+rVV10 relaxation, 5 runs (52 atoms): from 10 s (24 k-points, 2 steps) to 30 s (24 k-points, 12 steps) on 16 vCPUs (AMD EPYC), summing to 1.8 min.", "r²SCAN+rVV10 single point with band energies, 2 runs (52 atoms, 24 k-points): 9 s (bands at 5 k-points) and 24 s (bands at 73 k-points) on 16 vCPUs (AMD EPYC).", "Together these used 50 vCPU-minutes."]}}